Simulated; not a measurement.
{"formula": "B", "space_group": "Pnnm", "property": "point defect", "of": {"defect": "interstitial Cu"}, "method": {"name": "HSE06 supercell at one k-point, with the atoms held where r²SCAN left them after a search in PBEsol, and corrected for its size", "program": "VASP 6.6.1, with our DFT code for the band gap and the permittivities, and pydefect 0.10.1 for the correction", "known_error": "This sort of defect wasn't checked systematically, but donors' levels deeper than 0.1 eV were 0.3 eV from measured ones on average, and anion vacancies' 0.5 eV."}, "notes": ["Charges from +3 to −1 were calculated, in a supercell of 112 atoms whose images lie 10.1 Å apart. There, at one mean-value k-point, away from Γ, VASP relaxed twelve defect structures with PBEsol, and then, with r²SCAN, the best at each charge that the defect held. A relaxation stops, often at its first step in the second functional, once it is predicted to gain under 4 meV more in the first or 8 meV in the second, and that gain is counted. One that runs out of steps may have up to 50 meV left. The size correction (after Kumagai and Oba) uses a static permittivity of 9 to 21 by axis.", "Where Cu has a partly filled d or f shell, its levels are less sure, since its structures and spins are r²SCAN's, and a hybrid too can misplace such a shell.", "Only its likeliest places were calculated, so a lower one may have been missed. Only the nearest neighbours are listed, so longer bonds may be left out.", "A shallow level's depth isn't the hybrid's own, since the model takes its mass and permittivity from the study in r²SCAN.", "The remaining notes are on the crystal's structure and ground state.", "A real form can lie above another if it is made at high pressure or temperature. DFT can also misrank two forms, as r²SCAN puts rutile above anatase, and hcp Co above bcc.", "The gap in r²SCAN is typically 20 to 30% too narrow, by our tests."], "caution": "Some of these results are doubtful; see the notes after them.", "values": {"host_band_gap_eV": 2.21, "stable_charges": [1, 0], "transition_levels": [{"charges": "+1/0", "above_valence_band_eV": 2.17, "below_conduction_band_eV": 0.04, "kind": "shallow donor"}]}, "structure": {"cell": {"a": 5.032, "b": 5.6, "c": 6.935}, "sites": [["B", "4g", 0.1479, 0.2292, 0], ["B", "4g", 0.3302, 0.9807, 0], ["B", "4g", 0.3357, 0.4924, 0], ["B", "8h", 0.1531, 0.4072, 0.2081], ["B", "8h", 0.1606, 0.7192, 0.1253]], "relaxed_in": "r²SCAN", "starting_structure": "a calculated one from the Materials Project"}, "ground_state": {"method": "r²SCAN", "program": "our DFT code", "energy_above_hull_meV_per_atom": 29, "magnetic_order": "none"}, "notes_on_the_results": {"notes": ["VASP then ran HSE06 on three of the defect's structures and on the perfect cell, with the atoms held. Those are the states that were stable in r²SCAN or might become so, and the hybrid hasn't tested any other charge. The valence-band top is the perfect cell's highest level, moved by r²SCAN's step from its k-point to the true top, and the gap of 2.2 eV is HSE06's by our DFT code.", "As the Fermi level rises through the gap, the defect's charge goes from +1 to 0. (+1/0) is shallow: no deeper state of its electron was found, and a hydrogen-like model with a calculated band mass of 0.51 free-electron masses binds it by roughly 0.043 eV. No negative state was found to be stable in the gap (though the crossing (+1/−1) lies only 0.17 eV inside the conduction band).", "Counting from the valence-band top, the study from r²SCAN's energies, in the same gap, has (+1/0) shallow, about 0.043 eV from the conduction-band bottom by a hydrogen-like model.", "At a charge of +1, it has 14 B at 2.00 to 2.44 Å.", "In HSE06 some of the charge is in a band at a charge of 0, so that state is left out.", "These further numbers aren't settled. A state at a charge of 0 isn't counted, since some of the charge is in a band. If it is counted, then by HSE06's own states, at +1, 0 and −1, (+1/0) lies 0.23 eV below the conduction-band bottom. The energy of so spread an electron depends on the cell. At its one k-point, the perfect crystal's lowest empty level lies 0.25 eV above the conduction-band bottom, and the electron gains up to 0.17 eV by exchange with itself.", "The remaining notes are on the crystal's structure and ground state.", "Another structure of this formula, a measured one (COD 9017847) in space group R-3m, lies 29 meV per atom below the crystal."]}, "run_times": {"this_property": ["Our DFT code, r²SCAN single point (28 atoms, 48 k-points): 5 s on 4 vCPUs (AMD EPYC).", "Our DFT code, HSE06 single point with band energies (28 atoms, 54 k-points, bands at 7 k-points): 84 s on 16 vCPUs (AMD EPYC).", "Our DFT code, r²SCAN single point with band energies (28 atoms, 108 k-points, bands at 4 k-points): 21 s on 4 vCPUs (AMD EPYC 7R43).", "Our DFT code, r²SCAN DFPT Γ-point phonons, permittivity and Born charges with their ground state (28 atoms, 72 k-points, further k-points of its own for the field's response): 5 s on one H100 GPU.", "pydefect, finite-size charge corrections, 16 runs: 2 to 3 s each on 4 vCPUs, summing to 34 s.", "Its runs, timed or not, include those on the perfect crystal, and the semilocal search for the defect's structures."]}}